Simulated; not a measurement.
{"formula": "ZnCO3", "space_group": "R-3c", "property": "the elastic constants, and the bulk, shear and Young's moduli", "method": {"name": "small strains, starting from the crystal as relaxed in RPBE", "program": "our DFT code", "run_in": "RPBE", "as_run": ["Our DFT code strained the relaxed crystal, in RPBE."], "by_quantity": ["bulk modulus: RPBE, Hill's mean"], "in_general": "The cell is strained slightly along each independent direction, its atoms are relaxed, and the elastic constants are read from the stresses, in the ground state's own method and magnetic order. The moduli are Hill's means for a dense polycrystal at 0 K. They say how a perfect crystal gives at first, and nothing of when it yields or breaks. Our DFT code, VASP or ABINIT gives the forces and stresses, and our own scripts fit the constants to them. Outside our DFT code they also relax the atoms, and they correct VASP's stress for its cutoff."}, "notes": ["Our DFT code strained the relaxed crystal, in RPBE."], "structure": {"cell": {"a": 4.76, "c": 15.631}, "sites": [["Zn", "6b", 0, 0, 0], ["C", "6a", 0, 0, 0.25], ["O", "18e", 0.2731, 0, 0.25]], "relaxed_in": "RPBE", "starting_structure": "a measured one from the Crystallography Open Database"}, "values": {"bulk_modulus_in_GPa": 98, "shear_modulus_in_GPa": 39, "Young's_modulus_in_GPa": 103}, "notes_on_the_results": {"notes": ["Elastic constants in GPa (atoms relaxed under strains of about 1%, x along a and y in the plane of a and b): C₁₁ = 191, C₁₂ = 94.8, C₁₃ = 53.9, C₃₃ = 127, C₄₄ = 27.3, C₁₄ = −3.8.", "A polycrystal, by Hill's mean: bulk modulus 97.8 GPa, shear modulus 38.8 GPa, Young's modulus 103 GPa, Poisson's ratio 0.32."]}, "run_times": {"this_calculation": ["Our DFT code, RPBE relaxation in a fixed cell for the elastic constants, 4 runs (10 atoms, 196 k-points): from 12 s (4 steps) to 18 s (6 steps) on 4 vCPUs (AMD EPYC), summing to 57 s."]}}